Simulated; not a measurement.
{"formula": "BaNb2V2O11", "space_group": "R-3m", "property": "Seebeck coefficient against doping and temperature", "of": {"carriers": "electrons"}, "method": {"name": "Boltzmann equation at a constant relaxation time, on HSE06's bands with spin–orbit coupling, as our own script fitted them to its levels and r²SCAN's", "program": "The DFT code and BoltzTraP2 26.3.1", "known_error": "In our only tests with gaps over 1 eV in r²SCAN, on three oxides and TiCoSb, whose gaps reach 2.2 eV, it fell short of all 14 measured coefficients, typically by a third. Our checks add no k-points between the lines that a note describes, so a value can occasionally be off by several times what they show, above all where many bands cross near an edge, as in a supercell."}, "notes": ["Each mass is that of one parabolic band with as many electrons and the same conductivity or Seebeck coefficient.", "The values without an axis are for grains of all orientations side by side.", "While one sign of carrier conducts, the coefficient depends on how the relaxation time changes with energy, and not on its length. The second set of values has scattering in proportion to the density of states, which in doped crystals missed measurements by more, nearly always falling short, and sometimes had the wrong sign.", "Doping only moves the Fermi level in the static crystal's bands, which is crude at 10²¹ per cm³. Phonon drag and polarons are left out, and whether the crystal can be so doped or so heated isn't calculated.", "The remaining notes are on the crystal's structure and ground state.", "In our tests on thirteen oxides of pentavalent V, the gap in r²SCAN was from 13% narrower than the measured one to 30% wider, and more often wider."], "structure": {"cell": {"a": 5.556, "c": 28.258}, "sites": [["Ba", "3a", 0, 0, 0], ["Nb", "6c", 0, 0, 0.1306], ["V", "6c", 0, 0, 0.3982], ["O", "6c", 0, 0, 0.3402], ["O", "9d", 0.5, 0, 0.5], ["O", "18h", 0.1616, 0.8384, 0.0831]], "relaxed_in": "r²SCAN", "starting_structure": "a calculated one from the Materials Project"}, "values": {"net_doping_per_cm3": [1e+18, 1e+19, 1e+20, 1e+21], "seebeck_coefficient_microvolt_per_K": {"300 K": [-519, -325, -162, -73], "600 K": [-659, -462, -275, -131], "900 K": [-732, -534, -340, -166]}, "seebeck_coefficient_with_scattering_by_density_of_states_microvolt_per_K": {"300 K": [-438, -243, -78, -24], "600 K": [-553, -356, -172, -60], "900 K": [-633, -435, -244, -102]}, "seebeck_coefficient_by_axis_microvolt_per_K": {"a": {"300 K": [-523, -329, -166, -75], "600 K": [-665, -468, -281, -134], "900 K": [-737, -539, -345, -168]}, "c": {"300 K": [-489, -293, -120, -1], "600 K": [-583, -386, -194, -32], "900 K": [-637, -439, -243, -62]}}, "conductivity_over_relaxation_time_1e18_per_ohm_m_s": {"300 K": [0.025, 0.25, 2.2, 17], "600 K": [0.02, 0.2, 1.9, 16], "900 K": [0.017, 0.17, 1.7, 15]}, "conductivity_over_relaxation_time_by_axis_1e18_per_ohm_m_s": {"a": {"300 K": [0.034, 0.33, 3.0, 25], "600 K": [0.028, 0.28, 2.7, 24], "900 K": [0.025, 0.25, 2.4, 22]}, "c": {"300 K": [0.0085, 0.083, 0.64, 1.8], "600 K": [0.0045, 0.044, 0.38, 1.5], "900 K": [0.0026, 0.025, 0.23, 1.2]}}, "fermi_level_above_the_conduction_band_bottom_eV": {"300 K": [-0.09, -0.03, 0.05, 0.2], "600 K": [-0.25, -0.13, 0.0, 0.17], "900 K": [-0.44, -0.27, -0.08, 0.14]}, "conductivity_mass_in_electron_masses": {"300 K": [1.1, 1.1, 1.3, 1.6], "600 K": [1.4, 1.4, 1.5, 1.7], "900 K": [1.6, 1.6, 1.7, 1.9]}, "seebeck_mass_in_electron_masses": {"300 K": [1.2, 1.2, 1.5, 2.5], "600 K": [1.8, 1.8, 1.9, 2.5], "900 K": [2.1, 2.1, 2.2, 2.4]}, "highest_power_factor_over_relaxation_time_1e10_W_per_m_K2_s": {"300 K": 9.0, "600 K": 28, "900 K": 42}, "doping_at_that_power_factor_per_cm3": {"300 K": 1e+21, "600 K": 1e+21, "900 K": 1e+21}, "seebeck_coefficient_at_that_power_factor_microvolt_per_K": {"300 K": -73, "600 K": -131, "900 K": -166}, "with_a_coefficient_of_at_least_100_microvolt_per_K": {"highest_power_factor_over_relaxation_time_1e10_W_per_m_K2_s": {"300 K": 7.4}, "doping_at_that_power_factor_per_cm3": {"300 K": 4e+20}, "seebeck_coefficient_at_that_power_factor_microvolt_per_K": {"300 K": -100}}, "gap_of_these_bands_eV": 3.54}, "ground_state": {"method": "r²SCAN", "program": "dft", "energy_above_hull_meV_per_atom": 0, "magnetic_order": "none"}, "notes_on_the_results": {"notes": ["The bands are r²SCAN's, corrected by a fit to HSE06's own levels at 35 k-points. Near the edges the fit misses a point that is left out of it by about 2 meV, on average.", "The bands have a gap of 3.54 eV, against a gap of 2.58 eV in r²SCAN with spin–orbit coupling.", "Within 0.3 eV of their bottom, the conduction bands have minima at Γ (one valley) and at Γ (one valley, 0.08 eV higher).", "The sums count the calculated bands' states within 1.2 eV of the band edges, with BoltzTraP2's limit on the Fermi function's argument (fd._FD_XMAX) set to 60. For the second set, our script finds the mean squared velocity at each energy in bins of 0.005 meV, on up to eight randomly shifted k-meshes.", "BoltzTraP2 interpolated the bands from 157 k-points that symmetry leaves distinct, and misses further points near the edges by about 2 meV. The crystal's lattice planes lie up to 9.4 Å apart, so each k-point near a band edge was put on a line of 16 across the zone, at right angles to those planes. As a check, the sums were repeated with lines of half as many, and with a Fourier series that is smoother from one line to the next, each time with other random shifts. That changes the given tables of Seebeck coefficients and conductivities by 1% or less, with a coefficient's size taken as at least 86 μV/K and at most 500.", "The highest power factor is sought among the dopings of 10¹⁷ to 10²¹ per cm³ that give the coefficient the carriers' own sign, and leave the Fermi level within 0.5 eV of the gap. At 300, 600 and 900 K it is still rising at one of those limits. At 300 K its coefficient is under 100 μV/K in size, so the carriers' own conduction of heat would leave a poor thermoelectric."]}, "run_times": {"this_property": ["r²SCAN+SOC single point with band energies, 5 runs (16 atoms, 32 k-points): from 10 s (bands at 5 k-points) to 41 s (bands at 58 k-points) on 16 vCPUs, summing to 2.3 min.", "Gaussian-process model of a hybrid's correction to the bands, 3 runs: 1 s each on 4 vCPUs (Intel Xeon), summing to 3 s.", "HSE06+SOC single point with band energies, 3 runs (16 atoms, 25 k-points, light settings): from 1.7 min to 4.2 min (both of those: bands at 9 k-points) on 16 vCPUs (AMD EPYC), summing to 8.0 min.", "BoltzTraP2, band interpolation and Boltzmann transport, 3 runs (16 atoms, 12 bands): from 23 s (157 irreducible k-points) to 30 s (81 irreducible k-points) on 4 vCPUs (Intel Xeon), summing to 78 s.", "BoltzTraP2, band interpolation and search for valleys (16 atoms, 12 bands, 46 irreducible k-points): 3 s on 4 vCPUs (Intel Xeon).", "Together these used 2.8 vCPU-hours."]}}